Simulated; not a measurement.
{"formula": "La4ZrN4", "space_group": "R-3m", "property": "band gap", "method": {"name": "HSE06, without phonons or spin–orbit coupling", "program": "dft", "known_error": "In our tests HSE06 closed several narrow gaps, of up to 0.3 eV, and an optical one of 0.75 eV. A zero can also be false where the real crystal has a lower symmetry."}, "notes": ["The calculation keeps the crystal's symmetry, so it could miss a gap that needs orbitals or charges to order, or atoms to pair."], "values": {"band_gap_eV": 0.0}, "structure": {"cell": {"a": 3.525, "c": 47.141}, "sites": [["La", "6c", 0, 0, 0.2088], ["La", "6c", 0, 0, 0.3939], ["Zr", "3a", 0, 0, 0], ["N", "6c", 0, 0, 0.0962], ["N", "6c", 0, 0, 0.3083]], "relaxed_in": "r²SCAN+rVV10", "starting_structure": "a calculated one, made by putting other elements into a structure from the Materials Project or the Crystallography Open Database and relaxing it with the learned potential PET-OMat"}, "ground_state": {"method": "r²SCAN+rVV10", "program": "dft", "energy_above_hull_meV_per_atom": 57, "band_gap_eV": 0.0, "magnetic_order": "none"}, "run_times": {"this_property": ["HSE06 single point with band energies (9 atoms, 121 k-points, bands at 9 k-points): 19 min on 16 vCPUs (AMD EPYC)."]}}